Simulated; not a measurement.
{"what": "the N 1s XPS line at a defect", "defect": "a dangling bond on N, backed by two Si and one Ga", "place": "1.3 Å into the amorphous Si₃N₄ from interface 1, the metal face, (0001), of Al₀.₂₅Ga₀.₇₅N under Si₃N₄", "stack": "Si₃N₄ on the polar faces of Al₀.₂₅Ga₀.₇₅N", "series": ["XPS lines: the dangling bonds of one stack, in a stack of Si₃N₄ on the polar faces of Al₀.₂₅Ga₀.₇₅N", "XPS lines: the dangling bond left at site 156 in a stack of Si₃N₄ on the polar faces of Al₀.₂₅Ga₀.₇₅N, and in stacks of the same bonding, by the channel's share of Al"], "model": "The clean cell has 292 atoms and is 11.5 × 11.5 Å in the plane. It repeats 12 Å of Al₀.₂₅Ga₀.₇₅N and 11 Å of amorphous Si₃N₄, with no vacuum. In the plane the Al₀.₂₅Ga₀.₇₅N has r²SCAN's lattice constant of GaN (a = 3.184 Å). About a quarter of each plane's cations are Al, at random, but its band edges are an ordered alloy's. The film is one small network of about 3.0 g/cm³, which stands in for the glass. 10% of its atoms are H, which its band edges and permittivity leave out. Interface 1 has ten Ga–N and three Al–N bonds to the film. Interface 2 has seven N–Si bonds to the film, with three threefold N atoms left unbonded to it. Both faces' bonding was chosen by counting electrons, to fill every bond and to offset the crystal's polarisation. In r²SCAN the highest filled level, which lies mostly on N in the film, is 0.5 eV over the channel's valence edge. The cell has one twofold N atom, five fourfold N atoms and one fivefold Si atom. The cell has the bonds of a model of Si₃N₄ on the polar faces of GaN. That is one of 48 networks that were annealed by switching bonds under a model of springs, with 21 H atoms on chosen sorts of site. The learned potential PET-MAD relaxed the lowest, and r²SCAN chose among eight for a low energy, a clean gap, a small field in the channel and a usual density. The cell was aged until 47 anneals and pushes with PET-MAD proposed nothing that r²SCAN put 0.01 eV lower. r²SCAN then relaxed its atoms and its period. A real interface has many local structures, and this is only one.", "method": "XPS binding energies by ΔSCF in VASP 6.6.1, with plane waves to 420 eV and PAW potentials, in the screened hybrid HSE06, the meta-GGA r²SCAN and the GGA PBEsol, each self-consistent. A binding energy is the total energy with one core electron taken from one atom, less the ground state's, with the atoms held. The valence electrons relax about the hole. The hole is spherical and has no spin, and the other core electrons are frozen, so there are no multiplets, spin–orbit splittings, satellites or widths. The structures were relaxed beforehand in our DFT code's HSE06. The runs have the one k-point (¼, ¼, ¼). The electron leaves the cell, and the hole's periodic images are removed by this study's own solution of Komsa and Pasquarello's model, with the layers' calculated optical permittivities. That leaves a lone hole at its nearest interface, with the thick layer on each side going on for ever, and with any layer of under 8.5 Å between them as it is. No layer has free carriers. The defect has the lowest form that a search found near its site, from starts that were built by rule or proposed by learned potentials. It's named as it was built, and its bonds show what it became. Only a few of the added and near atoms have a hole. Most near ones were picked for a bond to an added atom or for the largest change of their potential in our DFT code, so they aren't typical. Each charge has the spin that a search for lower electronic states found in our DFT code, and keeps it with the hole. Of the charges that stayed at the defect, those given are up to three that HSE06 has lowest as the Fermi level crosses the gap of Al₀.₂₅Ga₀.₇₅N, with the one at its top, and the neutral one of a bare O vacancy. None under −4 was tried, and those over +4 only for some impurities and added protons. The defect's own images are removed by that model too, with static permittivities, and its cell is lined up with the clean stack at the far atoms. The PAW files are Al_GW, Ga_d, H, N and Si_GW. VASP's warning from BRMIX comes once, as a charged cell's run starts from neutral atoms' densities, and is harmless there. Where mixing didn't settle, a run went on by direct minimisation, and any error from FEXCP is that first try's.", "known_errors": "Against measurements, this study's HSE06 values (r²SCAN's at metals) were off on average by 0.32 eV (28.4%) in 55 shifts of atoms at interfaces or defects (with the right sign in 50 of the 51 of 0.3 eV or more), 0.33 eV (12.1%) in 16 shifts between layers (with the right sign in 16 of the 16 of 0.3 eV or more) and 0.42 eV (42% of a typical shift of 1 eV) in 38 lines counted from another element's or from a metal's Fermi level. Our marks are 25% with nine right signs in ten for each of the first two groups, and 0.5 eV for the third. By those, the first misses. Without GeO₂'s values, whose miss led us to change Ge's PAW file, the first group was 0.29 eV (26.6%) off, and the first misses. 49 more measured values have no calculated one. A measured peak's assignment to a bonding is itself often inferred, and some were measured on another shell, as Ga's and Ge's 3d. As a test of the frozen core, HSE06's shifts between gas molecules were set against all-electron ΔSCF in PySCF: N 1s was, on average over 5 shifts, 0.07 eV (2%) off. In r²SCAN, a cell of twice the area moved six shifts in three clean stacks by up to 0.04 eV (4% of a shift of 1 eV), and a 4 × 4 mesh of k-points by up to 0.01. A shift between two layers includes this model's interface dipole. Its error can only be judged from the band offsets, which have the functional's own error too. In our DFT code's HSE06 its barrier for holes from Al₀.₂₅Ga₀.₇₅N into amorphous Si₃N₄, at its (0001) face, is 0.83 eV (19% of the latter layer's calculated gap) under one laboratory's measurement. Over this study's defects the size checks average 0.02, 0.03 and 0.07 eV at charges 0, ±1 and ±2 (about 9, 3 and 6% of the initial-state changes), though far-reaching forms have none. At ±3 and ±4, where few have one, the correction for the defect's images averages 0.4 eV (25%). No higher charge has one, so those are the least sure. ", "notes": ["With the defect in charge +1, some of its carriers may lie in one of the stack's own traps, and not on the defect; 4 bonds beyond the defect's own atoms have formed or broken, so the changes include a rearrangement of the stack.", "With the defect in charge 0, the carrier's largest share is on N278, to which the missing atom wasn't bonded; some of its carriers may lie in one of the stack's own traps, and not on the defect.", "An unpaired electron splits the lines of the atoms that it lies on, and the values are of the mean.", "No value is given where the hole pulls an empty level under the filled ones, and draws electrons into it, which sudden photoemission need not do. That is so in PBEsol for N155 in charge 0 and N272 in charge 0."], "conventions": "A shift is positive where the binding energy is higher, and counts from a layer's mean line in the clean stack: N 1s from that of the Al₀.₂₅Ga₀.₇₅N. A mean line is that of the layer's regular inner atoms, with their mean initial state and the mean screening of up to three of them. A shift's initial-state part is that of the core's Kohn–Sham level in the ground state, and its final-state part is the rest, which comes from how the hole is screened. Each binding energy is calculated as a difference from the same line in a gas, and put on an absolute scale by the measured N 1s at 405.56 eV in NH₃ (as given in Huang, J. Chem. Theory Comput., 20, 7990, 2024). A shift uses no measured value. The valence edge of Al₀.₂₅Ga₀.₇₅N is its bulk's, at the layer's middle in the clean stack, in each functional's own bands, and a crystal's includes spin–orbit coupling. Its distance from this cell's last filled level is our DFT code's, with r²SCAN's for PBEsol. A measurement from the Fermi level is higher by that level's height over the edge. An IAO charge is an atom's charge in our DFT code's intrinsic atomic orbitals, in HSE06, without the hole. Atoms keep their numbers in the clean stack. A depth counts from the plane that divides two layers, which an interface's own atoms can lie on either side of. Interface 1 is the metal face, (0001), of Al₀.₂₅Ga₀.₇₅N under Si₃N₄. Interface 2 is the N face, (000-1), of Al₀.₂₅Ga₀.₇₅N under Si₃N₄. Added atoms follow the last. A change is an atom's binding energy with the defect, less its own in the clean stack. Places in Å count from the defect's centre, with z across the layers. A size check is what a cell of twice the area, relaxed again, would add to a line's initial-state part, going by the potential at that atom in our DFT code's HSE06. The values don't include it.", "mean_lines_of_the_clean_stack": [{"line": "N 1s", "layer": "Al₀.₂₅Ga₀.₇₅N", "inner_atoms": 45, "of_which_a_hole_counts_in_the_mean": 1, "shift_eV": "the zero", "N 1s binding energy from the valence edge of Al₀.₂₅Ga₀.₇₅N, eV": {"HSE06": 395.01, "r²SCAN": 395.48, "PBEsol": 395.91}, "part of the line that is screening by the other layers, in the continuum model, eV": 0.01}, {"line": "N 1s", "layer": "amorphous Si₃N₄", "inner_atoms": 38, "of_which_a_hole_counts_in_the_mean": 3, "shift_eV": {"HSE06": 0.16, "r²SCAN": 0.19}, "N 1s binding energy from the valence edge of Al₀.₂₅Ga₀.₇₅N, eV": {"HSE06": 395.16, "r²SCAN": 395.67, "PBEsol": 396.05}, "standard_deviation_of_their_initial_state_shifts_in_PBEsol_eV": 0.32, "part of the line that is screening by the other layers, in the continuum model, eV": -0.02}], "the_same_atoms_in_the_clean_stack": [{"atom": "N155", "place": "1.5 Å into the amorphous Si₃N₄ from interface 1", "bonds_angstrom": {"H156": 1.045, "Si215": 1.782, "Si231": 1.89, "Ga150": 2.174}, "iao_charge": -0.91, "N 1s shift, eV": {"HSE06": 1.37, "PBEsol": 1.25}, "parts_of_PBEsol's_shift_eV": {"initial_state": 0.75, "final_state": 0.5}}, {"atom": "N272", "place": "1.1 Å into the amorphous Si₃N₄ from interface 1", "bonds_angstrom": {"Si215": 1.707, "Si201": 1.75, "Ga139": 1.875}, "bond_angles_degrees": [89, 118, 125], "iao_charge": -1.07, "N 1s shift, eV": {"r²SCAN": -0.46, "PBEsol": -0.47}, "parts_of_PBEsol's_shift_eV": {"initial_state": -0.87, "final_state": 0.4}}], "with_the_defect": [{"charge": "+1", "net_spin_moment_mu_B": 0, "place": "1.3 Å into the amorphous Si₃N₄ from interface 1", "new_bonds_angstrom": {"H160–Si201": 1.55, "Si201–N281": 2.1, "N272–N278": 1.64}, "broken_bonds_angstrom": {"Si201–N278": 2.37}, "atoms_with_a_hole": [{"atom": "N155", "which": "0.0 Å from the defect's centre", "place": "1.3 Å into the amorphous Si₃N₄ from interface 1", "bonds_angstrom": {"Si215": 1.724, "Si231": 1.756, "Ga150": 1.968}, "bond_angles_degrees": [89, 125, 134], "iao_charge": -0.99, "parts_of_PBEsol's_shift_eV": {"initial_state": 0.06}, "size_check_eV": 0.0}, {"atom": "N272", "which": "2.7 Å from the defect's centre", "place": "1.4 Å into the amorphous Si₃N₄ from interface 1", "bonds_angstrom": {"N278": 1.638, "Si215": 1.775, "Si201": 1.821, "Ga139": 2.061}, "iao_charge": -0.71, "parts_of_PBEsol's_shift_eV": {"initial_state": 1.76, "final_state": 0.1}, "parts_of_PBEsol's_change_eV": {"final_state": -0.3}, "size_check_eV": 0.05}], "near_atoms_angstrom": {"N155": [0.0, 0.0, 0.0], "Si215": [-1.44, -0.38, 0.88], "Si231": [-0.03, 1.61], "Ga150": [0.65, -0.45], "N278": [-1.75, 1.33, 1.24], "N272": [-2.65, 0.63, 0.06], "N280": [1.07, 1.78, 2.05], "N134": [-1.08, -2.55], "N266": [0.05, 2.96], "N242": [2.15, -0.93, 1.93], "Ga139": [-2.35, -1.96], "N129": [1.14, 1.29, -2.6], "H159": [2.78, 1.49], "N289": [-1.98, -1.34, 2.12], "Al145": [-0.11, 2.61, -2.12], "Si194": [2.32, 0.71, 2.46], "N238": [-1.53, -3.17]}, "PBEsol's initial-state changes of the near atoms' lines, with no hole, eV": {"Si231 2p": 0.03, "N278 1s": 2.0, "N266 1s": 0.09, "N242 1s": -0.07, "N129 1s": 0.09, "Al145 2p": 0.1, "N238 1s": 0.4}}, {"charge": "0", "net_spin_moment_mu_B": 1, "hirshfeld_spins_in_dft's_HSE06": {"N272": 0.1}, "place": "1.3 Å into the amorphous Si₃N₄ from interface 1", "new_bonds_angstrom": {"H160–Si201": 1.56}, "broken_bonds_angstrom": {"Si201–N278": 2.69}, "atoms_with_a_hole": [{"atom": "N155", "which": "0.0 Å from the defect's centre", "place": "1.3 Å into the amorphous Si₃N₄ from interface 1", "bonds_angstrom": {"Si215": 1.742, "Si231": 1.752, "Ga150": 1.959}, "bond_angles_degrees": [87, 130, 134], "iao_charge": -1.0, "size_check_eV": -0.01}, {"atom": "N272", "which": "2.8 Å from the defect's centre", "place": "1.2 Å into the amorphous Si₃N₄ from interface 1", "bonds_angstrom": {"Si201": 1.715, "Si215": 1.718, "Ga139": 1.899}, "bond_angles_degrees": [112, 112, 127], "iao_charge": -1.05, "N 1s shift, eV": {"r²SCAN": -0.5}, "change_eV": {"HSE06": -0.03, "r²SCAN": -0.04}, "size_check_eV": 0.01}], "near_atoms_angstrom": {"N155": [0.0, 0.0, 0.0], "Si215": [-1.5, 0.86], "Si231": [0.09, 1.55], "Ga150": [0.66, -0.53, -1.77], "N278": [-1.45, 1.34, 1.63], "N272": [-2.83, -0.15], "N266": [0.11, 2.86], "N280": [1.25, 1.73, 2.1], "N134": [-1.15, -2.58], "N129": [1.18, 1.19, -2.6], "N242": [2.22, -0.98, 1.92], "Ga139": [-2.38, 0.11, -1.99], "N289": [-1.93, -1.37, 2.07], "H159": [2.85, 1.4], "Al145": [-0.09, 2.48, -2.07], "Si194": [2.45, 0.64, 2.48], "N238": [-1.48, -3.32, -0.21]}, "PBEsol's initial-state changes of the near atoms' lines, with no hole, eV": {"N242 1s": -0.4, "N289 1s": -0.05}}, {"charge": "−1", "net_spin_moment_mu_B": 0, "place": "1.3 Å into the amorphous Si₃N₄ from interface 1", "atoms_with_a_hole": [{"atom": "N155", "which": "0.0 Å from the defect's centre", "place": "1.3 Å into the amorphous Si₃N₄ from interface 1", "bonds_angstrom": {"Si215": 1.717, "Si231": 1.766, "Ga150": 1.961}, "bond_angles_degrees": [87, 129, 132], "N 1s shift, eV": {"HSE06": -0.75, "r²SCAN": -0.7}, "parts_of_PBEsol's_shift_eV": {"initial_state": -0.97, "final_state": 0.29}, "change_eV": {"HSE06": -2.12, "r²SCAN": -2.09, "PBEsol": -1.93}, "parts_of_PBEsol's_change_eV": {"initial_state": -1.72, "final_state": -0.21}, "size_check_eV": 0.0}, {"atom": "N272", "which": "2.9 Å from the defect's centre", "place": "1.1 Å into the amorphous Si₃N₄ from interface 1", "bonds_angstrom": {"Si215": 1.734, "Si201": 1.736, "Ga139": 1.878}, "bond_angles_degrees": [88, 112, 124], "iao_charge": -1.07, "N 1s shift, eV": {"HSE06": -1.06, "PBEsol": -0.99}, "parts_of_PBEsol's_shift_eV": {"initial_state": -1.36, "final_state": 0.37}, "change_eV": {"HSE06": -0.58, "PBEsol": -0.52}, "parts_of_PBEsol's_change_eV": {"initial_state": -0.49, "final_state": -0.03}, "size_check_eV": -0.01}], "near_atoms_angstrom": {"N155": [0.0, 0.0, 0.0], "Si215": [-1.49, -0.37, 0.77], "Si231": [-0.06, 1.56, 0.82], "Ga150": [0.64, -0.52, -1.78], "N278": [-1.65, 1.29, 1.5], "N266": [0.03, 2.87], "N272": [-2.89, -0.09], "N280": [1.17, 1.73, 2.08], "N134": [-1.16, -2.61], "N242": [2.22, -0.96, 1.89], "N129": [1.16, 1.2, -2.61], "N289": [-1.88, 2.1], "Ga139": [-2.44, 0.07, -2.04], "H159": [2.83, 1.43, -0.45], "Al145": [-0.12, 2.47, -2.07], "Si194": [2.43, 2.43], "Si201": [-3.28, 1.24, 0.82]}, "PBEsol's initial-state changes of the near atoms' lines, with no hole, eV": {"N155 1s": -1.72, "Si215 2p": -0.73, "Si231 2p": -0.86, "Ga150 2p": -0.74, "N278 1s": -0.6, "N266 1s": -0.55, "N272 1s": -0.49, "N280 1s": -0.52, "N134 1s": -0.47, "N129 1s": -0.49, "N289 1s": -0.45, "Ga139 2p": -0.39, "Al145 2p": -0.39, "Si194 2p": -0.5, "Si201 2p": -0.54}}], "agreement_of_the_functionals_on_the_changes": {"margin": 0.1, "all methods": {"on_each_atom's_sign": {"agree": 5, "disagree": 0, "too_close_to_tell": 1}, "on_each_pair's_order": {"agree": 15, "disagree": 0}}, "r²SCAN against HSE06": {"on_each_atom's_sign": {"agree": 5, "disagree": 0, "too_close_to_tell": 1}, "on_each_pair's_order": {"agree": 15, "disagree": 0}, "mean_difference": -0.00833, "mean_absolute_difference_as_percent_of_the_mean_size": 1.9, "mean_absolute_difference_in_changes_between_atoms_as_percent_of_their_mean_size": 2.2}, "PBEsol against HSE06": {"on_each_atom's_sign": {"agree": 4, "disagree": 0}, "on_each_pair's_order": {"agree": 6, "disagree": 0}, "mean_difference": 0.0425, "mean_absolute_difference_as_percent_of_the_mean_size": 7.9, "mean_absolute_difference_in_changes_between_atoms_as_percent_of_their_mean_size": 7.5}}, "median minutes for one hole on 32 CPUs, with each functional starting from the last one's orbitals": {"PBEsol": 4.6, "r²SCAN": 5.3, "HSE06": 40.0}, "run_times": ["single points of the ground state in VASP, in PBEsol, then r²SCAN, then HSE06, 4 runs (291 to 292 atoms): 3,582 to 8,156 s each on 32 vCPUs (AMD EPYC).", "single points with a core hole in VASP, in PBEsol, then r²SCAN, then HSE06, 12 runs (291 to 292 atoms): 2,331 to 7,649 s each on 32 vCPUs (AMD EPYC, Intel Xeon)."]}